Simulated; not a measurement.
{"formula": "Cu2CrCl6", "space_group": "P-1", "property": "relaxed structure and formation energy", "method": {"name": "r²SCAN+U+rVV10 (U = 1 eV on Cr)", "program": "dft", "known_error": "On oxides and halides with a U in our tests, it missed measured formation enthalpies by 0.03 eV per atom and volumes by 2% on average. Its competing phases and elements may have used any of our builds. Put on one zero, their energies agreed within 0.13 meV per atom in nine of ten, but about one magnetic run in fifty ended in another state."}, "notes": ["A learned potential took the relaxation's first steps, and DFT finished it. No distortion of lower symmetry was looked for, except any that an order of spins or orbitals brings, so the crystal may be unstable against one.", "The hull is built from a list of measured and predicted phases of these elements, in the same method. Most of those were relaxed by a learned potential and then loosely by DFT, which in a few left the potential's cell as it was.", "The energies of the metals with a U, and of O₂, F₂ and Cl₂, each have a shift that is fitted to measured formation enthalpies.", "The states at the Fermi level are averaged over about 0.1 eV.", "A label such as Cl1 counts that element's sites, in the structure's order.", "The formation energy is relative to fcc Cu, Cr's fitted energy and Cl₂'s fitted energy.", "Our list of phases has no other structure of this formula, so none was compared.", "r²SCAN binds monovalent Cu in halides too weakly against divalent Cu and the metal, by 0.3 to 0.5 eV for each Cu atom in our tests against measurement. So it makes the real CuCl, CuBr and CuI unstable, and halides with less Cu too stable.", "r²SCAN+U+rVV10 can choose the wrong magnetic order, or give one to a crystal that really has none."], "caution": "Some of these results are doubtful; see the notes after them.", "structure": {"cell": {"a": 6.012, "b": 6.015, "c": 6.637, "alpha": 116.57, "beta": 90.56, "gamma": 116.88}, "sites": [["Cu", "2i", 0.329, 0.6728, 0.0009], ["Cr", "1a", 0, 0, 0], ["Cl", "2i", 0.1014, 0.8571, 0.2463], ["Cl", "2i", 0.2288, 0.8207, 0.7566], ["Cl", "2i", 0.388, 0.4607, 0.2142]], "relaxed_in": "r²SCAN+U+rVV10 (U = 1 eV on Cr)", "before_relaxation": {"source": "a calculated one, made by putting other elements into a structure from the Materials Project or the Crystallography Open Database and relaxing it with the learned potential PET-OMat", "space_group": "R-3", "cell": {"a": 6.317, "c": 18.885}, "sites": [["Cu", "6c", 0, 0, 0.2733], ["Cr", "3a", 0, 0, 0], ["Cl", "18f", 0.0015, 0.3021, 0.9263]]}}, "values": {"formation_energy_eV_per_atom": -0.993, "energy_above_hull_meV_per_atom": 20, "band_gap_eV": 0.0, "states_at_fermi_level_per_eV_per_atom": 0.61, "unenhanced_sommerfeld_coefficient_mJ_per_K2_per_mol_of_atoms": 1.43, "density_g_per_cm3": 3.52, "volume_Å3_per_atom": 20.51, "magnetic_order": "ferrimagnetic", "kind_of_order_is_decided_in_this_method": false, "net_moment_μB_per_formula_unit": 2.0, "dimensions_of_bonding": 2, "is_polar": false, "nearest_neighbours_Å": {"Cr–Cl": 2.34, "Cu–Cl": 2.35}, "neighbours": {"Cu": "6 Cl at 2.35 to 2.71 Å [CuCl₆ octahedron, uneven bonds, angles 81 to 96°]", "Cr": "6 Cl (4 at 2.34 and 2 at 2.39 Å) [CrCl₆ octahedron]", "Cl1": "1 Cr at 2.34 Å and 2 Cu at 2.36 and 2.71 Å", "Cl2": "1 Cr at 2.34 Å and 2 Cu at 2.35 and 2.67 Å", "Cl3": "1 Cr at 2.39 Å and 2 Cu at 2.40 and 2.42 Å"}, "shortest_distances_of_other_pairs_Å": {"Cu–Cr": 3.36, "Cu–Cu": 3.52}, "lowest_mixture_of_other_formulas": [{"formula": "CrCl3", "space_group": "R-3", "share_of_atoms": 0.444, "formation_energy_eV_per_atom": -1.428, "structure_is_from": "the Materials Project"}, {"formula": "Cu3Cl4", "space_group": "I-42m", "share_of_atoms": 0.389, "formation_energy_eV_per_atom": -0.661, "structure_is_from": "OQMD"}, {"formula": "CuCl2", "space_group": "C2/m", "share_of_atoms": 0.167, "formation_energy_eV_per_atom": -0.73, "structure_is_from": "the Materials Project"}], "energy_above_that_mixture_meV_per_atom": 20}, "notes_on_the_results": {"notes": ["The crystal's relaxation moved far from the starting structure.", "The crystal's relaxation began in space group R-3 with 9 atoms in the primitive cell, and didn't keep that symmetry.", "Through its 6 Cl, Cu shares edges with 3 Cu and 3 Cr. Through its 6 Cl, Cr shares edges with 6 Cu.", "The strongest bonds, judged by their lengths, form layers, and the shortest contact between those is Cl–Cl at 3.54 Å.", "The magnetic order is undecided, since the lowest states are too close to rank with confidence.", "The starting structure's symmetry leaves electrons in a partly filled degenerate level, so strains that split it were tried too, and led to this state.", "Occupations of the d shells' natural orbitals, out of 1 for each spin, with U = 1 eV on Cr: Cr, majority 0.99 × 2, 0.98, 0.39, 0.38 and minority 0.26, 0.24, 0.08 × 3.", "The electrons with a U may settle in several states, and this is the lowest that a search found in this cell.", "The crystal comes out as a metal with its U, which suits insulators: a U favours moments, and an order of charges or orbitals that would open a gap can be missed."]}, "run_times": {"relaxation_and_ground_state": ["r²SCAN+U+rVV10 single point, 2 runs (9 atoms, 4×4×4 k-mesh, spin-polarised): 24 to 54 s each on 4 vCPUs.", "r²SCAN+U+rVV10 single point, 5 runs (spin-polarised, light settings): from 14 s (9 atoms, 162 k-points) to 22 s (18 atoms, 81 k-points) on 16 vCPUs (Intel Xeon), summing to 86 s.", "r²SCAN+U+rVV10 search for the lowest filling of the orbitals, 3 runs (9 atoms, spin-polarised, light settings): from 18 s (3×3×3 k-mesh) to 38 s (16 k-points) on 4 vCPUs (Intel Xeon), summing to 76 s.", "r²SCAN+U+rVV10 single point, 17 runs (9 atoms): from 6 s (3×3×3 k-mesh, spin-polarised, light settings) to 40 s (4×4×4 k-mesh, spin-polarised) on 4 vCPUs (Intel Xeon), summing to 4.4 min.", "r²SCAN+U+rVV10 single point (9 atoms, 4×4×4 k-mesh, spin-polarised): 4 s on one H100 GPU.", "r²SCAN+U+rVV10 single point, 52 runs: from 3 s (9 atoms, 196 k-points, spin-polarised, light settings) to 51 s (18 atoms, 240 k-points, spin-polarised) on 16 vCPUs, summing to 14 min.", "r²SCAN+U+rVV10 relaxation, 14 runs (spin-polarised): from 11 s (9 atoms, 448 k-points, 2 steps) to 11 min (36 atoms, 128 k-points, 5 steps) on 16 vCPUs, summing to 22 min.", "r²SCAN+U+rVV10 relaxation (9 atoms, 6×6×6 k-mesh, spin-polarised, 2 steps): 21 s on 4 vCPUs (AMD EPYC 9R45).", "r²SCAN+U+rVV10 single point with band energies, 3 runs (9 atoms, 448 k-points, spin-polarised): from 37 s (bands at 30 k-points) to 52 s (bands at 654 k-points) on 16 vCPUs (Intel Xeon), summing to 2.3 min.", "Together these used 11 vCPU-hours and 4 s of an H100."]}}